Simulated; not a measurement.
{"formula": "BaRh2Sn3", "space_group": "Cmcm", "property": "plasma frequency and Fermi velocity", "method": {"name": "r²SCAN", "program": "The DFT code and BoltzTraP2 26.3.1", "known_error": "In our tests on 28 metals, its plasma frequencies missed the measured ones by 13% in the median and were mostly too high, most of all in the magnets Fe and FeSn, at 1.7 and 2.6 times the measured."}, "notes": ["BoltzTraP2 interpolated the bands from 870 irreducible k-points. The sums over the Fermi surface are at 300 K, without spin–orbit coupling. The plasma frequency is Drude's, unscreened. All electrons are taken to have one mean free path λ, which isn't calculated. Correlations that make electrons heavier are left out."], "values": {"plasma_frequency_eV": 3.21, "rms_fermi_velocity_1e5_m_per_s": 5.12, "resistivity_times_mean_free_path_1e-16_ohm_m2": 25.6, "lowest_plasma_frequency_eV": 2.73, "highest_plasma_frequency_eV": 3.59, "resistivity_times_mean_free_path_along_best_axis_1e-16_ohm_m2": 21.2, "resistivity_times_mean_free_path_along_worst_axis_1e-16_ohm_m2": 31.3}, "structure": {"cell": {"a": 11.472, "b": 8.405, "c": 5.851}, "sites": [["Ba", "4c", 0, 0.1516, 0.25], ["Rh", "8e", 0.3106, 0, 0], ["Sn", "4c", 0, 0.5669, 0.25], ["Sn", "8g", 0.1952, 0.7896, 0.25]], "relaxed_in": "r²SCAN", "starting_structure": "a calculated one from the Alexandria database"}, "ground_state": {"method": "r²SCAN", "program": "dft", "energy_above_hull_meV_per_atom": 57, "magnetic_order": "none"}, "notes_on_the_results": {"notes": ["The plasma frequency is 3.59 eV along a, 3.24 along b and 2.73 along c, with a root mean square of 3.21. On their own k-mesh, these sums have 0.35 states per eV and atom at the Fermi level.", "The resistivity times λ is 21.2 × 10⁻¹⁶ Ω m² along a, 26.2 along b and 31.3 along c, with a harmonic mean of 25.6."]}, "run_times": {"this_property": ["r²SCAN single point with band energies, 7 runs (12 atoms, 180 k-points): from 11 s (bands at 58 k-points) to 48 s (bands at 870 k-points) on 16 vCPUs (AMD EPYC), summing to 2.9 min.", "BoltzTraP2, band interpolation and Boltzmann transport, 4 runs (12 atoms, 7 bands): from 3 s (324 irreducible k-points) to 5 s (870 irreducible k-points) on 4 vCPUs (AMD EPYC), summing to 16 s.", "Together these used 47 vCPU-minutes."]}}